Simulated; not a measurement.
{"formula": "USnSe4", "space_group": "C2/m", "property": "band gap", "method": {"name": "HSE06, without phonons or spin–orbit coupling", "program": "dft", "known_error": "In our tests HSE06 left no gap in two magnets that are measured to have one of about 1 eV or more."}, "notes": ["The calculation keeps the crystal's symmetry, so it could miss a gap that needs orbitals or charges to order, or atoms to pair.", "The remaining notes are on the crystal's structure and ground state.", "A partly filled 5f shell has several states in r²SCAN, and a calculation can end in one that is up to 0.1 eV per atom above the lowest, with another gap and another ranking of the magnetic orders.", "The ground state's moments on uranium are the spins alone, without the orbital moments that spin–orbit coupling brings. The real moments on uranium, and their order, may be quite different, or they may vanish.", "r²SCAN puts the filled 5f levels of uranium too high and the empty ones too low, which can close a gap."], "caution": "The crystal's structure or ground state is in some doubt; see the notes after the results.", "values": {"band_gap_eV": 0.0}, "structure": {"cell": {"a": 14.3, "b": 3.989, "c": 6.88, "beta": 119.24}, "sites": [["U", "2a", 0, 0, 0], ["Sn", "2d", 0, 0.5, 0.5], ["Se", "4i", 0.1269, 0, 0.7903], ["Se", "4i", 0.3728, 0, 0.7056]], "relaxed_in": "r²SCAN+rVV10", "starting_structure": "a calculated one from the Alexandria database"}, "ground_state": {"method": "r²SCAN+rVV10", "program": "dft", "energy_above_hull_meV_per_atom": 90, "band_gap_eV": 0.0, "band_gap_with_spin_orbit_eV": 0.0, "magnetic_order": "antiferromagnetic", "kind_of_order_is_decided_in_this_method": false}, "notes_on_the_results": {"notes": ["The remaining notes are on the crystal's structure and ground state.", "The magnetic order is undecided, since the lowest states are too close to rank with confidence. Only some starts reach its moments, and DFT often gives such a metal moments that the real one lacks, so this one's may not be real."]}, "run_times": {"this_property": ["HSE06 single point with band energies, 2 runs (12 atoms, 48 k-points, bands at 3 k-points, spin-polarised): 6.8 to 12 min each on 32 vCPUs (Intel Xeon).", "PBEsol+U single point, 3 runs (12 atoms, 8 k-points, spin-polarised): 15 to 40 s each on 4 vCPUs (Intel Xeon), summing to 79 s.", "PBEsol+U search for the lowest filling of the orbitals (12 atoms, 8 k-points, spin-polarised, light settings): 37 s on 4 vCPUs (Intel Xeon).", "Together these used 10 vCPU-hours."]}}